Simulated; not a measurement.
{"formula": "Ba2AlSbTe5", "space_group": "Cmc2_1", "property": "relaxed structure and formation energy", "method": {"name": "r²SCAN+rVV10", "program": "dft"}, "notes": ["A learned potential took the relaxation's first steps, and DFT finished it. No distortion of lower symmetry was looked for, except any that an order of spins or orbitals brings, so the crystal may be unstable against one.", "The values with spin–orbit coupling rest on a further run, with no atom moved. All the others leave it out.", "The hull is built from a list of measured and predicted phases of these elements, in the same method. Most of those were relaxed by a learned potential and then loosely by DFT, which in a few left the potential's cell as it was.", "A label such as Ba1 counts that element's sites, in the structure's order.", "The formation energy is relative to bcc Ba, fcc Al, rhombohedral Sb and trigonal Te.", "The gap in r²SCAN+rVV10 is typically 20 to 30% too narrow, by our tests."], "structure": {"cell": {"a": 4.49, "b": 20.324, "c": 13.985}, "sites": [["Ba", "4a", 0, 0.1127, 0], ["Ba", "4a", 0, 0.1277, 0.3718], ["Al", "4a", 0, 0.4361, 0.2507], ["Sb", "4a", 0, 0.2118, 0.6608], ["Te", "4a", 0, 0.0452, 0.645], ["Te", "4a", 0, 0.2836, 0.0169], ["Te", "4a", 0, 0.3132, 0.3168], ["Te", "4a", 0, 0.3523, 0.684], ["Te", "4a", 0, 0.5022, 0.4087]], "relaxed_in": "r²SCAN+rVV10", "before_relaxation": {"source": "a calculated one from the Alexandria database", "space_group": "Cmc2_1", "cell": {"a": 4.532, "b": 20.794, "c": 14.07}, "sites": [["Ba", "4a", 0, 0.1129, 0], ["Ba", "4a", 0, 0.1256, 0.3725], ["Al", "4a", 0, 0.4331, 0.2464], ["Sb", "4a", 0, 0.2121, 0.6588], ["Te", "4a", 0, 0.0495, 0.6396], ["Te", "4a", 0, 0.2818, 0.0135], ["Te", "4a", 0, 0.3128, 0.3139], ["Te", "4a", 0, 0.3514, 0.6842], ["Te", "4a", 0, 0.4998, 0.4037]]}}, "values": {"formation_energy_eV_per_atom": -1.153, "energy_above_hull_meV_per_atom": 20, "cohesive_energy_eV_per_atom": 3.77, "band_gap_eV": 1.22, "gap_is_direct": false, "least_direct_gap_eV": 1.62, "density_g_per_cm3": 5.52, "volume_Å3_per_atom": 35.45, "magnetic_order": "none", "formation_energy_with_spin_orbit_eV_per_atom": -1.144, "band_gap_with_spin_orbit_eV": 1.14, "least_direct_gap_with_spin_orbit_eV": 1.37, "dimensions_of_bonding": 3, "is_polar": true, "nearest_neighbours_Å": {"Al–Te": 2.59, "Sb–Te": 2.87, "Ba–Te": 3.44}, "neighbours": {"Ba1": "8 Te at 3.48 to 3.80 Å", "Ba2": "8 Te at 3.44 to 4.17 Å [1 more Te at 4.73 Å]", "Al": "4 Te (1 at 2.59, 1 at 2.66 and 2 at 2.71 Å) [AlTe₄ tetrahedron, angles 101 to 113°]", "Sb": "6 Te at 2.87 to 3.39 Å [SbTe₆ octahedron, uneven bonds, angles 83 to 96°]", "Te1": "2 Al at 2.71 Å (112° apart), 1 Sb at 3.39 Å and 2 Ba at 3.80 and 4.17 Å", "Te2": "2 Sb at 3.02 Å (96° apart) and 3 Ba (1 at 3.48 and 2 at 3.52 Å)", "Te3": "1 Al at 2.66 Å, 2 Sb at 3.17 Å and 3 Ba (2 at 3.72 and 1 at 3.85 Å)", "Te4": "1 Sb at 2.87 Å and 4 Ba (2 at 3.48 and 2 at 3.49 Å)", "Te5": "1 Al at 2.59 Å and 4 Ba (2 at 3.44 and 2 at 3.48 Å)"}, "shortest_distances_of_other_pairs_Å": {"Al–Sb": 3.96}, "lowest_mixture_of_other_formulas": [{"formula": "BaSbTe3", "space_group": "P2_12_12_1", "share_of_atoms": 0.417, "formation_energy_eV_per_atom": -0.937, "structure_is_from": "the Materials Project"}, {"formula": "BaAl2Te4", "space_group": "P4/nbm", "share_of_atoms": 0.389, "formation_energy_eV_per_atom": -1.061, "structure_is_from": "the Materials Project"}, {"formula": "BaTe", "space_group": "Fm-3m", "share_of_atoms": 0.167, "formation_energy_eV_per_atom": -2.114, "structure_is_from": "the Materials Project"}, {"formula": "Sb", "share_of_atoms": 0.028}], "energy_above_that_mixture_meV_per_atom": 2}, "notes_on_the_results": {"notes": ["Through its 8 Te, Ba1 shares faces with 3 Ba, edges with 3 Ba, 2 Al and 3 Sb, and corners with 4 Ba, 2 Al and 3 Sb. Through its 8 Te, Ba2 shares faces with 3 Ba and 1 Sb, edges with 3 Ba and 2 Sb, and corners with 4 Ba, 5 Al and 2 Sb. Through its 4 Te, Al shares edges with 2 Ba and 2 Sb, and corners with 7 Ba and 2 Al (Al–Te–Al 112°). Through its 6 Te, Sb shares a face with 1 Ba, edges with 5 Ba, 2 Al and 2 Sb, and corners with 5 Ba.", "The crystal lies 20 meV per atom above another structure of this formula, one built by analogy with a form of Ba₂GaSbTe₅, in space group Pnma. That structure has a formation energy of −1.173 eV per atom and 36.3 Å³ per atom, and is listed with 36 atoms in its primitive cell. On its own mesh of k-points, that structure's gap is 1.8 eV in r²SCAN+rVV10.", "No moments survive from a start with parallel spins.", "The band gap is indirect, from a point near k = (0.24, 1, 0) to Γ. The least direct gap lies at Γ. Here k is in the reciprocal axes of the conventional cell."], "on_the_method": {"known_error": "On compounds with a large volume per atom in our tests, it missed measured formation enthalpies by 0.06 eV per atom and volumes by 1.7% on average. Its competing phases and elements may have used any of our builds. Put on one zero, their energies agreed within 0.13 meV per atom in nine of ten, but about one magnetic run in fifty ended in another state."}}, "run_times": {"relaxation_and_ground_state": ["The learned potential PET-MAD, first guess at the structure, which DFT may not use (18 atoms): 14 s on 4 vCPUs (AMD EPYC).", "r²SCAN+rVV10 single point, 2 runs (18 atoms): 21 s (10 k-points) and 48 s (20 k-points, spin-polarised) on 4 vCPUs (AMD EPYC).", "r²SCAN+rVV10 relaxation, 2 runs (18 atoms): 24 s (81 k-points, 4 steps) and 33 s (20 k-points, 11 steps) on 16 vCPUs (AMD EPYC).", "r²SCAN+rVV10 single point with band energies, 2 runs (18 atoms, 20 k-points): 13 s (bands at 11 k-points) and 17 s (bands at 27 k-points) on 16 vCPUs (AMD EPYC).", "r²SCAN+rVV10+SOC single point with band energies (18 atoms, 10 k-points, bands at 10 k-points): 26 s on 16 vCPUs (AMD EPYC).", "Together these used 36 vCPU-minutes."]}}